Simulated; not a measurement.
{"formula": "TlZrF5", "space_group": "P2_1/c", "property": "Seebeck coefficient against doping and temperature", "of": {"carriers": "electrons"}, "method": {"name": "Boltzmann equation at a constant relaxation time, on r²SCAN's bands with spin–orbit coupling", "program": "The DFT code and BoltzTraP2 26.3.1", "known_error": "In our only tests with gaps over 1 eV in r²SCAN, on three oxides and TiCoSb, whose gaps reach 2.2 eV, it fell short of all 14 measured coefficients, typically by a third."}, "notes": ["BoltzTraP2 interpolated the bands from 309 k-points that symmetry leaves distinct, and misses further points near the edges by about 1 meV.", "Each mass is that of one parabolic band with as many electrons and the same conductivity or Seebeck coefficient.", "While one sign of carrier conducts, the coefficient depends on how the relaxation time changes with energy, and not on its length. The second set of values has scattering in proportion to the density of states, which in doped crystals missed measurements by more, nearly always falling short, and sometimes had the wrong sign.", "The highest power factor is sought among the dopings of 10¹⁷ to 10²¹ per cm³ that give the coefficient the carriers' own sign, and leave the Fermi level within 0.5 eV of the gap.", "Doping only moves the Fermi level in the static crystal's bands, which is crude at 10²¹ per cm³. Phonon drag and polarons are left out, and whether the crystal can be so doped or so heated isn't calculated.", "The remaining notes are on the crystal's structure and ground state.", "The gap of a halide in r²SCAN is typically 25 to 35% too narrow, by our tests.", "With spin–orbit coupling a gap in r²SCAN is usually too narrow, so it needn't be nearer the real one than the gap without."], "caution": "Some of these results are doubtful; see the notes after them.", "values": {"net_doping_per_cm3": [1e+18, 1e+19, 1e+20, 1e+21], "seebeck_coefficient_microvolt_per_K": {"300 K": [-605, -408, -217, -75], "600 K": [-695, -497, -301, -122], "900 K": [-738, -540, -342, -151]}, "seebeck_coefficient_with_scattering_by_density_of_states_microvolt_per_K": {"300 K": [-548, -352, -173, -49], "600 K": [-648, -450, -257, -90], "900 K": [-696, -498, -301, -116]}, "seebeck_coefficient_by_axis_microvolt_per_K": {"best conducting": {"300 K": [-600, -402, -212, -67], "600 K": [-686, -488, -292, -114], "900 K": [-730, -531, -334, -144]}, "second": {"300 K": [-628, -430, -235, -88], "600 K": [-715, -517, -320, -134], "900 K": [-754, -555, -357, -161]}, "third": {"300 K": [-538, -340, -144, -19], "600 K": [-614, -416, -220, -65], "900 K": [-672, -474, -278, -114]}}, "conductivity_over_relaxation_time_1e18_per_ohm_m_s": {"300 K": [0.021, 0.21, 2.0, 18], "600 K": [0.019, 0.19, 1.9, 17], "900 K": [0.017, 0.17, 1.7, 16]}, "conductivity_over_relaxation_time_by_axis_1e18_per_ohm_m_s": {"best conducting": {"300 K": [0.039, 0.39, 3.8, 31], "600 K": [0.034, 0.34, 3.3, 29], "900 K": [0.029, 0.29, 2.9, 26]}, "second": {"300 K": [0.02, 0.2, 2.0, 22], "600 K": [0.021, 0.21, 2.1, 23], "900 K": [0.021, 0.21, 2.1, 21]}, "third": {"300 K": [0.0033, 0.032, 0.26, 0.74], "600 K": [0.0016, 0.016, 0.14, 0.68], "900 K": [0.001, 0.01, 0.096, 0.61]}}, "fermi_level_above_the_conduction_band_bottom_eV": {"300 K": [-0.12, -0.06, 0.01, 0.14], "600 K": [-0.29, -0.17, -0.05, 0.12], "900 K": [-0.49, -0.31, -0.12, 0.1]}, "conductivity_mass_in_electron_masses": {"300 K": [1.4, 1.4, 1.4, 1.6], "600 K": [1.5, 1.5, 1.5, 1.6], "900 K": [1.6, 1.6, 1.7, 1.8]}, "seebeck_mass_in_electron_masses": {"300 K": [2.4, 2.4, 2.4, 2.6], "600 K": [2.4, 2.4, 2.4, 2.3], "900 K": [2.2, 2.2, 2.2, 2.1]}, "highest_power_factor_over_relaxation_time_1e10_W_per_m_K2_s": {"300 K": 11, "600 K": 27, "900 K": 37}, "doping_at_that_power_factor_per_cm3": {"300 K": 3e+20, "600 K": 7e+20, "900 K": 8e+20}, "seebeck_coefficient_at_that_power_factor_microvolt_per_K": {"300 K": -148, "600 K": -152, "900 K": -173}, "gap_of_these_bands_eV": 4.94}, "structure": {"cell": {"a": 7.311, "b": 7.959, "c": 7.954, "beta": 114.89}, "sites": [["Tl", "4e", 0.0652, 0.0404, 0.3016], ["Zr", "4e", 0.4882, 0.6623, 0.66], ["F", "4e", 0.1955, 0.7073, 0.5974], ["F", "4e", 0.2195, 0.2081, 0.6687], ["F", "4e", 0.3219, 0.0079, 0.9353], ["F", "4e", 0.4811, 0.7106, 0.9314], ["F", "4e", 0.4943, 0.5647, 0.2083]], "relaxed_in": "r²SCAN", "starting_structure": "a measured one from the Crystallography Open Database"}, "ground_state": {"method": "r²SCAN", "program": "dft", "energy_above_hull_meV_per_atom": 0, "magnetic_order": "none"}, "notes_on_the_results": {"notes": ["The bands have a gap of 4.94 eV, against a gap of 5.20 eV without spin–orbit coupling.", "Within 0.3 eV of their bottom, the conduction bands have minima at the zone-boundary point k = (0.5, 0, 0) (one valley), at Γ (one valley, 0.01 eV higher) and at a point near k = (0.23, 0, 0.02) (2 valleys, 0.10 eV higher). Here k is in the reciprocal axes of the conventional cell. Valleys with a barrier of under 15 meV between them count as one.", "The values without an axis are for grains of all orientations side by side. In so low a symmetry the axes are the conductivity's principal ones, which are found anew at each doping and temperature. It can conduct under 5% as well along the third as it does at best, so the coefficient there is of little use."]}, "run_times": {"this_property": ["r²SCAN+SOC single point with band energies, 4 runs (28 atoms, 24 k-points): from 57 s (bands at 33 k-points) to 2.4 min (bands at 121 k-points) on 16 vCPUs (Intel Xeon), summing to 7.3 min.", "BoltzTraP2, band interpolation and Boltzmann transport (28 atoms, 12 bands, 309 irreducible k-points): 3 s on 4 vCPUs (AMD EPYC).", "BoltzTraP2, band interpolation and search for valleys (28 atoms, 12 bands, 309 irreducible k-points): 2 s on 4 vCPUs (AMD EPYC).", "Together these used 2.0 vCPU-hours."]}}